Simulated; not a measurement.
{"formula": "AgMnSbCl6", "space_group": "P-31c", "property": "magnetic ground state among collinear orders", "method": {"name": "r²SCAN+U+rVV10 (U = 1.7 eV on Mn)", "program": "dft", "known_error": "On oxides and halides with a U in our tests, it told rightly whether a magnet has a net moment or is an antiferromagnet in 158 of 184, missed measured ordered moments by 0.3 μB on average, and gave an order to 10 of 11 that really have none. Its competing phases and elements may have used any of our builds. Put on one zero, their energies agreed within 0.13 meV per atom in nine of ten, but about one magnetic run in fifty ended in another state."}, "notes": ["The moments are spins alone, and a site's is that within a sphere whose radius is about 0.4 of its atom's shortest bond.", "The values with spin–orbit coupling rest on a further run, with no atom moved and the spins started along c. All the others leave it out.", "In our tests on five chlorides and bromides, the gap in r²SCAN with a U was up to 1.5 eV too narrow."], "caution": "Some of these results are doubtful; see the notes after them.", "structure": {"cell": {"a": 6.591, "c": 11.849}, "sites": [["Ag", "2b", 0, 0, 0], ["Mn", "2c", "1/3", "2/3", 0.25], ["Sb", "2d", "2/3", "1/3", 0.25], ["Cl", "12i", 0.0145, 0.3543, 0.1269]], "relaxed_in": "r²SCAN+U+rVV10 (U = 1.7 eV on Mn)", "starting_structure": "a calculated one from the Alexandria database"}, "values": {"magnetic_order": "antiferromagnetic", "kind_of_order_is_decided_in_this_method": true, "net_moment_μB_per_formula_unit": 0.0, "site_moments_μB": {"Mn": [4.49, -4.49]}, "with_spin_orbit": {"sizes_of_spin_moments_μB": {"Mn": 4.49}}, "without_it_on_the_same_k_points": {"sizes_of_spin_moments_μB": {"Mn": 4.49}}, "list_of_orders": [{"order": "the ground state's order (spins opposed in none of the Mn–Mn pairs at 6.59 Å and all at 7.04 Å)", "energy_meV_per_magnetic_atom": -1.1}, {"order": "spins opposed in 2/3 of the Mn–Mn pairs at 6.59 Å and 2/3 at 7.04 Å", "energy_meV_per_magnetic_atom": -1.0}, {"order": "spins opposed in 2/3 of the Mn–Mn pairs at 6.59 Å and half at 7.04 Å", "energy_meV_per_magnetic_atom": -0.8}, {"order": "spins opposed in 2/3 of the Mn–Mn pairs at 6.59 Å and 1/3 at 7.04 Å", "energy_meV_per_magnetic_atom": -0.6}, {"order": "parallel spins", "energy_meV_per_magnetic_atom": 0}]}, "ground_state": {"method": "r²SCAN+U+rVV10", "program": "dft", "energy_above_hull_meV_per_atom": 36}, "notes_on_the_results": {"notes": ["By their coarse meshes of k-points, the list's energies can be several meV off.", "Spins are parallel out to 6.59 Å, and opposed in all of the Mn–Mn pairs at 7.04 Å and in all at 9.64 Å. The spins form alternating (001) layers, 5.9 Å apart. With its spins parallel, the net moment is 5.00 μB per formula unit, which counts the spin outside the spheres too.", "This is the lowest state found from six collinear starts. The list's distances and energies, per Mn, are from rougher runs with fewer k-points, on the structure relaxed from parallel spins. With the full k-points, and relaxed only where that promised a gain, this state lies 1.1 meV per Mn below parallel spins. Relaxing this order promised next to no gain, so its structure is the one to which the parallel start relaxed. The list leaves out further states, from −0.6 up."]}}